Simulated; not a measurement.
{"material": "amorphous Y₇₃Hf₂₁Al₆ oxynitride with 40% N", "family": "amorphous high-κ oxides", "design": {"base": "Y", "second": "Al", "second_percent": 6, "third": "Hf", "third_percent": 21, "fourth": null, "fourth_percent": 0, "nitrogen": 40}, "nominal_atomic_percent": {"Al": 2.57, "Hf": 8.98, "N": 22.89, "O": 34.33, "Y": 31.23}, "method": "One cell of this glass, which learned potentials quenched from the melt and DFT then relaxed. One cell's values scatter about the glass's. Springs kept the hot anions from pairing. So fast a quench leaves more disorder than a real glass has, and the composition may really crystallise or unmix. VASP then calculated the cells in r²SCAN+rVV10 at one k-point, without spin. A cell counts as relaxed if no force is over 0.15 eV/Å. A learned potential proposes how the ions follow a strain or a field, and directions in which it slides are pinned. That can leave one cell's modulus a fifth too high. The moduli are Voigt's averages, an upper bound. Neighbours are counted within 1.32 times the cation's usual distance to its three nearest anions, and their means are over the cations. The mean bond length averages each kind of bond's median. The formation energy is from the elements' crystals and molecules, whose runs had their own cutoff and k-meshes, with no correction. The electrons' responses are plain r²SCAN's. The spectrum is of independent electrons on a finer mesh, with the empty bands raised by HSE06's shift. Tauc's line is fitted where α is 30,000 to 200,000 per cm, and no gap is given where it ends well below the cells' lowest transitions. The index is at 633 nm, from ε∞ in a finite field, with that spectrum's dispersion.", "check_against_measurements": {"summary": "Against measurements on dense films and bulk glasses of oxides and oxynitrides, this method's mean error, and its root-mean-square error in a change, were: density 1% low and 5% (45 cases); Young's modulus 18% low and 21% (29 cases); index 1% high and 3% (34 cases); dielectric constant κ 3% low and 37% (76 cases); Tauc gap 13% low and 23% (31 cases, and 1 with no value). Over amorphous materials of all sorts, they were 1% high and 2% for 50 bond lengths, and 1% high and 13% for 53 coordination numbers. No formation energy or thermal conductivity was compared.", "properties": {"density": {"bar": "met", "least_change_taken_as_resolved": "12%"}, "Young's modulus": {"bar": "missed, with an error in a change of 21% (23% among films), against a bar of 11% and 64% for predicting no change", "least_change_taken_as_resolved": "26%"}, "refractive index": {"bar": "missed, with an error in a change of 4.1% among films, against a bar of 3.5% and 19% for predicting no change", "least_change_taken_as_resolved": "7%"}, "dielectric constant κ": {"bar": "missed, with an error in a change of 37% (45% among films), against a bar of 15% and 90% for predicting no change", "least_change_taken_as_resolved": "57%"}, "Tauc gap": {"bar": "missed, with an error in a change of 23%, against a bar of 9% and 39% for predicting no change", "least_change_taken_as_resolved": "26%"}, "mean bond length": {"bar": "missed, with an error in a change of 2.7% among films, against a bar of 2% and 22% for predicting no change", "least_change_taken_as_resolved": "4%"}, "mean coordination number": {"bar": "missed, with an error in a change of 13% (15% among films), against a bar of 10% and 69% for predicting no change", "least_change_taken_as_resolved": "17%"}}}, "atoms_in_the_cell": {"Al": 3, "Hf": 9, "N": 23, "O": 33, "Y": 30}, "density_g_per_cm3": 6.013, "youngs_modulus_gpa": 100.337, "mean_coordination": 5.452, "mean_bond_length_angstrom": 2.243, "formation_energy_ev_per_atom": -2.817, "bulk_modulus_gpa": 85.37, "shear_modulus_gpa": 38.47, "failures": [], "structure_from_the_learned_potential": {"cubic_cell_side_angstrom": 11.293, "positions_angstrom": {"Al": [[4.101, 11.103, 0.867], [5.877, 9.471, 7.66], [8.082, 11.212, 8.033]], "Hf": [[3.011, 1.944, 8.92], [10.163, 4.647, 4.399], [4.691, 5.895, 2.542], [3.284, 8.523, 1.561], [8.16, 7.546, 2.615], [11.188, 7.454, 6.778], [2.363, 3.907, 2.84], [0.598, 3.734, 10.925], [4.384, 6.892, 7.743]], "N": [[3.37, 0.795, 10.789], [1.63, 7.778, 2.421], [1.028, 5.69, 11.208], [2.049, 0.269, 8.019], [2.075, 3.179, 7.448], [0.804, 8.489, 5.322], [4.938, 9.778, 11.262], [6.865, 2.889, 6.357], [4.76, 5.132, 8.746], [3.915, 2.008, 5.476], [8.743, 3.251, 3.597], [4.968, 2.133, 8.702], [3.585, 4.891, 4.09], [10.649, 0.046, 10.193], [4.205, 7.733, 3.31], [6.882, 2.959, 11.118], [3.75, 4.372, 1.377], [7.506, 9.223, 1.587], [2.876, 10.488, 2.087], [10.219, 8.093, 10.801], [4.329, 8.908, 6.763], [7.132, 10.408, 6.668], [10.79, 2.919, 5.682]], "O": [[6.271, 7.969, 8.564], [2.038, 11.015, 4.85], [1.929, 9.32, 11.044], [1.904, 2.081, 3.392], [5.188, 10.803, 8.53], [9.376, 8.265, 7.065], [5.608, 10.842, 4.161], [0.682, 4.985, 3.18], [5.848, 6.164, 6.182], [8.102, 5.405, 8.733], [4.599, 6.962, 0.668], [7.862, 6.488, 0.618], [3.234, 7.511, 9.356], [7.865, 10.209, 9.521], [9.674, 11.25, 7.178], [6.633, 5.637, 2.918], [2.884, 6.225, 6.609], [8.736, 5.469, 5.613], [10.857, 3.042, 9.279], [11.069, 6.215, 8.505], [8.722, 0.84, 1.239], [8.891, 0.23, 4.074], [9.986, 8.451, 2.616], [9.746, 4.123, 0.203], [2.517, 3.404, 10.351], [7.62, 8.188, 4.49], [0.694, 8.807, 8.127], [9.425, 5.844, 2.802], [0.195, 5.749, 5.712], [0.342, 2.273, 0.968], [7.89, 1.477, 8.835], [11.156, 10.989, 2.033], [5.188, 0.992, 1.703]], "Y": [[5.453, 8.747, 4.783], [3.42, 9.865, 9.532], [10.26, 1.597, 2.658], [8.871, 9.763, 5.423], [5.503, 1.111, 6.65], [1.04, 7.575, 9.984], [4.654, 2.712, 0.295], [1.708, 1.778, 5.689], [7.964, 4.368, 1.544], [3.464, 5.529, 10.57], [6.891, 4.558, 4.916], [9.441, 5.991, 10.275], [9.1, 2.019, 10.683], [9.965, 9.444, 9.101], [7.071, 11.233, 2.561], [6.586, 3.694, 8.774], [3.879, 4.111, 6.49], [2.131, 6.687, 4.518], [1.227, 0.153, 0.34], [7.72, 6.75, 7.161], [11.236, 6.645, 1.732], [3.756, 0.65, 3.67], [0.946, 9.672, 3.385], [6.431, 8.184, 11.057], [11.263, 1.017, 8.347], [0.222, 4.282, 7.407], [6.121, 0.523, 10.109], [2.19, 9.752, 6.589], [9.593, 9.886, 0.894], [8.775, 1.941, 5.592]]}}, "structure_relaxed_by_dft": {"cubic_cell_side_angstrom": 11.285, "positions_angstrom": {"Al": [[4.097, 11.113, 0.868], [5.875, 9.465, 7.634], [8.083, 11.168, 8.028]], "Hf": [[3.007, 1.951, 8.894], [10.142, 4.655, 4.401], [4.674, 5.89, 2.538], [3.289, 8.528, 1.565], [8.152, 7.543, 2.606], [11.195, 7.438, 6.799], [2.318, 3.907, 2.759], [0.583, 3.725, 10.93], [4.379, 6.894, 7.72]], "N": [[3.348, 0.789, 10.774], [1.618, 7.781, 2.413], [1.039, 5.669, 11.222], [2.059, 0.27, 7.992], [2.071, 3.212, 7.434], [0.757, 8.498, 5.319], [4.941, 9.783, 11.265], [6.86, 2.905, 6.392], [4.751, 5.132, 8.739], [3.928, 2.015, 5.502], [8.686, 3.261, 3.614], [4.973, 2.109, 8.728], [3.519, 4.866, 4.054], [10.654, 0.052, 10.208], [4.169, 7.717, 3.333], [6.904, 2.974, 11.098], [3.781, 4.357, 1.348], [7.492, 9.231, 1.583], [2.875, 10.496, 2.092], [10.22, 8.088, 10.799], [4.336, 8.904, 6.743], [7.138, 10.394, 6.652], [10.774, 2.886, 5.672]], "O": [[6.259, 7.961, 8.529], [2.065, 11.004, 4.848], [1.931, 9.301, 11.059], [1.948, 2.103, 3.403], [5.205, 10.778, 8.537], [9.382, 8.233, 7.078], [5.609, 10.838, 4.145], [0.651, 4.983, 3.171], [5.814, 6.154, 6.157], [8.103, 5.404, 8.714], [4.59, 6.967, 0.685], [7.872, 6.495, 0.626], [3.245, 7.519, 9.347], [7.876, 10.187, 9.542], [9.688, 11.182, 7.209], [6.609, 5.638, 2.911], [2.836, 6.263, 6.604], [8.711, 5.459, 5.611], [10.846, 3.024, 9.275], [11.082, 6.19, 8.52], [8.721, 0.86, 1.239], [8.899, 0.228, 4.082], [9.967, 8.461, 2.609], [9.746, 4.117, 0.212], [2.487, 3.386, 10.327], [7.623, 8.178, 4.487], [0.717, 8.79, 8.138], [9.408, 5.845, 2.817], [0.168, 5.735, 5.706], [0.414, 2.31, 1.031], [7.885, 1.444, 8.817], [11.144, 11.001, 2.052], [5.197, 1.005, 1.674]], "Y": [[5.455, 8.737, 4.764], [3.407, 9.878, 9.529], [10.255, 1.605, 2.672], [8.905, 9.73, 5.413], [5.504, 1.11, 6.68], [1.059, 7.562, 9.994], [4.672, 2.711, 0.239], [1.721, 1.778, 5.683], [7.954, 4.37, 1.54], [3.464, 5.52, 10.558], [6.879, 4.532, 4.896], [9.438, 5.984, 10.252], [9.069, 2.033, 10.658], [9.988, 9.438, 9.097], [7.066, 11.245, 2.56], [6.585, 3.694, 8.738], [3.872, 4.128, 6.45], [2.109, 6.669, 4.497], [1.243, 0.147, 0.374], [7.699, 6.745, 7.135], [11.212, 6.657, 1.727], [3.773, 0.673, 3.677], [0.949, 9.675, 3.387], [6.418, 8.181, 11.028], [11.247, 1.009, 8.338], [0.194, 4.263, 7.402], [6.138, 0.484, 10.125], [2.195, 9.741, 6.581], [9.581, 9.898, 0.892], [8.75, 1.931, 5.586]]}}, "run_times": ["melt and quench on the learned potential PET-MAD-S 1.6 (with VASP's single points, to correct its pressure), 6 runs (96 to 105 atoms): 7,631 to 12,032 s each on 4 vCPUs (AMD EPYC).", "r²SCAN+rVV10 relaxation in VASP, 6 runs (96 to 105 atoms): 214 to 755 s each on 16 vCPUs (AMD EPYC).", "r²SCAN response to a field in VASP, 4 runs (96 to 105 atoms): 1,015 to 3,141 s each on 16 vCPUs (AMD EPYC, Intel Xeon).", "r²SCAN+rVV10 force constants in VASP, 4 runs (96 to 105 atoms): 339 to 769 s each on 16 vCPUs (AMD EPYC, Intel Xeon).", "r²SCAN+rVV10 elastic constants in VASP, 6 runs (96 to 105 atoms): 941 to 1,404 s each on 16 vCPUs (AMD EPYC, Intel Xeon).", "HSE06 levels in VASP, 4 runs (96 to 105 atoms): 258 to 460 s each on 16 vCPUs (AMD EPYC, Intel Xeon).", "r²SCAN optical spectrum in VASP, 4 runs (96 to 105 atoms): 550 to 980 s each on 16 vCPUs (AMD EPYC, Intel Xeon)."]}